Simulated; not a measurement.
{"formula": "VCl3", "space_group": "P-1", "property": "orbital make-up of the electronic states", "method": {"name": "r²SCAN+U+rVV10 (U = 1 eV on V), with Löwdin's projections of the states", "program": "our DFT code", "known_error": "In our tests on eleven compounds of Cr to Ni, VASP's U, which acts on other orbitals than our DFT code's, gave the d states 1 to 9 points more of the valence edge, in one made the lowest empty state another band's, and moved the d states' centre up by up to 0.4 eV and the anion's p down by up to 0.6 in the five where those were compared, while another choice of orbitals often changes a share by 10 to 60% of itself."}, "notes": ["Our DFT code projects the states on free atoms' orbitals, made orthogonal by Löwdin's method, and our own script averages over energy, so counts and shares are approximate.", "A shell's centre is the mean energy of the middle 80% of its filled states, over all its element's atoms, and its marks are the means around their 10% and 90% points. Its count includes its share of the bonds, so a formally empty shell has one too.", "Energies are from the valence-band top, and states are counted down to −17 eV. A shell may have gaps between its marks, so its centre is a mean and needn't be a level. Weight in a distant band can pull a mark far out, and the centre too.", "The U lowers the filled states of the shell that it acts on and raises the empty ones, so these figures depend on its size.", "The shares of the highest filled and the lowest empty state are means over any states that are degenerate with them. Those within 0.3 eV can differ, since a flatter band nearby can outweigh that state.", "The rest of the states lies in shells that aren't named, such as most elements' outer s, or in no orbital, as between the atoms. Most metals' empty p shells aren't projected on, so their neighbours' counts and shares take in part of that weight.", "The remaining notes are on the crystal's structure and ground state.", "In our tests on five chlorides and bromides, the gap in r²SCAN with a U was up to 1.5 eV too narrow.", "r²SCAN+U+rVV10 can choose the wrong magnetic order, or give one to a crystal that really has none.", "With a U, an order of the d orbitals can distort a crystal far more than it really does."], "caution": "The crystal's structure or ground state is in some doubt; see the notes after the results.", "values": {"filled_shells": {"V 3d": {"electrons_per_atom": 3.4, "centre_eV": -1.84, "lower_mark_eV": -5.1, "upper_mark_eV": -0.1}, "Cl 3p": {"electrons_per_atom": 5.4, "centre_eV": -2.67, "lower_mark_eV": -4.2, "upper_mark_eV": -1.2}}, "shares_within_0.3_eV_of_the_valence_band_top_percent": {"V 3d": 70, "Cl 3p": 29, "the rest": 1}, "shares_within_0.3_eV_of_the_conduction_band_bottom_percent": {"V 3d": 84, "Cl 3p": 15, "the rest": 1}, "shares_of_the_highest_filled_state_percent": {"V 3d": 61, "Cl 3p": 38, "the rest": 1}, "shares_of_the_lowest_empty_state_percent": {"V 3d": 83, "Cl 3p": 16, "the rest": 1}}, "structure": {"cell": {"a": 6.045, "b": 6.046, "c": 6.729, "alpha": 64.07, "beta": 63.37, "gamma": 61.17}, "sites": [["V", "2i", 0.1708, 0.171, 0.0005], ["Cl", "2i", 0.0661, 0.4189, 0.2364], ["Cl", "2i", 0.2229, 0.9326, 0.7671], ["Cl", "2i", 0.4251, 0.7763, 0.2366]], "relaxed_in": "r²SCAN+U+rVV10 (U = 1 eV on V)", "starting_structure": "a measured one from the Crystallography Open Database"}, "ground_state": {"method": "r²SCAN+U+rVV10", "program": "our DFT code", "energy_above_hull_meV_per_atom": 0, "magnetic_order": "antiferromagnetic"}, "notes_on_the_results": {"notes": ["The remaining notes are on the crystal's structure and ground state.", "The crystal's relaxation began in space group R-3 with 8 atoms in the primitive cell, and didn't keep that symmetry.", "The electrons with a U may settle in several states, and this is the lowest that a search found in this cell."]}, "run_times": {"this_property": ["Our DFT code, r²SCAN+U+rVV10 single point with density of states (16 atoms, 75 k-points, 600-point k-mesh for the density of states, spin-polarised): 87 s on 16 vCPUs (AMD EPYC)."]}}